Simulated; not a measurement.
{"formula": "KCr3O5", "space_group": "C2/m", "property": "effective masses", "method": {"name": "r²SCAN+U without spin–orbit coupling or phonons, as the bare bands' conductivity masses, averaged over each edge's carriers at 300 K", "program": "The DFT code and BoltzTraP2 26.3.1"}, "notes": ["A carrier's mass is the harmonic mean over directions.", "The distance to the next band is the least at one k-point, among the states within 0.1 eV of the edge.", "A density-of-states mass is that of one band with both spins which would hold as many carriers.", "The moments are held in their order, which a real crystal may have lost at 300 K. Another order, even of nearly the same energy, can halve or double a heavy mass.", "These masses can depend strongly on the U, and with the same U two codes differed by a quarter in one of our tests. Real carriers in such a crystal may hop as small polarons, which are left out.", "Coordinates of k are in the reciprocal axes of the conventional cell.", "The remaining notes are on the crystal's structure and ground state.", "In our tests on oxides, the gap in r²SCAN with a U missed measured ones by 0.5 eV on average, and was about as often too wide as too narrow.", "r²SCAN+U can choose the wrong magnetic order, or give one to a crystal that really has none."], "caution": "Some of these results are doubtful; see the notes after them.", "values": {"electron_mass_mₑ": 5.4, "electron_masses_by_direction_mₑ": {"at 4° from a": 3.6, "along b": 4.5, "at 4° from the normal to the ab plane": 21}, "electron_density_of_states_mass_mₑ": 5.5, "effective_density_of_conduction_states_at_300_K_per_cm3": 3.2e+20, "conduction_bottom_at": "near k = (1, 0.43, 0)", "distance_to_the_next_conduction_band_of_its_spin_eV": 0.11, "distance_to_the_conduction_bottom_of_the_other_spin_eV": 0.25, "hole_mass_mₑ": 5.1, "hole_masses_by_direction_mₑ": {"along b": 3.2, "at 11° from the normal to the ab plane": 4.3, "at 11° from a": 22}, "hole_density_of_states_mass_mₑ": 4.3, "effective_density_of_valence_states_at_300_K_per_cm3": 2.2e+20, "valence_top_at": "Γ", "distance_to_the_next_valence_band_of_its_spin_eV": 0.04, "distance_to_the_valence_top_of_the_other_spin_eV": 0.03}, "structure": {"cell": {"a": 16.38, "b": 2.974, "c": 10.102, "beta": 123.78}, "sites": [["K", "4i", 0.2461, 0, 0.3195], ["Cr", "2a", 0, 0, 0], ["Cr", "2c", 0, 0, 0.5], ["Cr", "4i", 0.3385, 0, 0.1104], ["Cr", "4i", 0.4727, 0, 0.721], ["O", "4i", 0.068, 0, 0.8817], ["O", "4i", 0.0954, 0, 0.4263], ["O", "4i", 0.2361, 0, 0.8838], ["O", "4i", 0.4195, 0, 0.8502], ["O", "4i", 0.4338, 0, 0.3479]], "relaxed_in": "r²SCAN+U (U = 1 eV on Cr)", "starting_structure": "a guess, made by putting other elements into another crystal's structure, and relaxing or resizing it with learned potentials"}, "ground_state": {"method": "r²SCAN+U", "program": "dft", "energy_above_hull_meV_per_atom": 0, "magnetic_order": "ferrimagnetic", "kind_of_order_is_decided_in_this_method": false}, "notes_on_the_results": {"notes": ["HSE06 puts the conduction bottom at Γ, so the electrons' masses may differ from these.", "The remaining notes are on the crystal's structure and ground state.", "The magnetic order is undecided, since the lowest states are too close to rank with confidence."], "on_the_method": {"known_error": "We have no test on magnets or on bands as narrow as its electrons' and holes', whose masses depend strongly on the functional and the U, and whose real carriers often hop as small polarons."}}, "run_times": {"this_property": ["r²SCAN+U single point with band energies, 5 runs (18 atoms, 320 k-points, spin-polarised): from 30 s (bands at 88 k-points) to 1.7 min (bands at 320 k-points) on 16 vCPUs (Intel Xeon), summing to 4.5 min.", "BoltzTraP2, band interpolation and Boltzmann transport (18 atoms, 14 bands, 345 irreducible k-points): 6 s on 4 vCPUs (AMD EPYC).", "Together these used 73 vCPU-minutes."]}}